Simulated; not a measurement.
{"property": "XPS core-level shifts at a defect", "host": "Hf₀.₅Zr₀.₅O₂ in hafnia's polar orthorhombic form, with Hf and Zr in alternate (001) planes", "formula": "HfZrO4", "space_group": "Pc", "defect": "Al on a site of Zr next to La on a site of Zr", "symbol": "Al_Zr–La_Zr(-2)", "charge": -2, "series": ["Core-level shifts of Al in Hf₀.₅Zr₀.₅O₂ in hafnia's polar orthorhombic form, with Hf and Zr in alternate (001) planes", "Core-level shifts of the host's atoms around a guest on a site of Zr next to La on a site of Zr in Hf₀.₅Zr₀.₅O₂ in hafnia's polar orthorhombic form, with Hf and Zr in alternate (001) planes"], "method": "Every value is calculated by DFT, and not measured, in the plane-wave PAW program VASP 6.6.1. The cell has 144 sites, on a lattice from r²SCAN in our DFT code, with one mean-value k-point, a cutoff of 410 eV and the PAW files Al_GW, Hf_sv_GW, La, O and Zr_sv. The start is the lowest state of this charge in an earlier search of many sites, shapes and spins, in r²SCAN and HSE06. Its relaxation is in the meta-GGA r²SCAN, as a closed shell. That state's bonds, charges and core levels are used to choose at most three atoms, within 5.5 Å of the defect. On that structure, r²SCAN, the screened hybrid HSE06 and the GGA PBEsol give each one's binding energy as the difference of two total energies (ΔSCF), without and with a whole core hole. Its electron leaves the cell, the valence electrons relax, and the atoms and the other core electrons are held. The hole has no spin, and there is no spin–orbit coupling. Such an energy holds a constant of the PAW file, so only its shift is given, from a reference in the same supercell. Our own code aligns each cell with the perfect one by its far atoms' core levels, and takes out the potential of a charged defect's images, as Kumagai and Oba's point charges (Phys. Rev. B 89, 195205) in the crystal's calculated static permittivity. Bader charges are from critic2, with the smooth valence density summed in the whole density's basins, so they can differ from all-electron ones. The warm-ups start from neutral atoms' density, which in a charged cell draws a harmless warning from VASP's mixer (BRMIX).", "definitions": "A positive shift is to a higher binding energy. It's that between two peaks of one sample, with one Fermi level, in the limit of few defects. A defect that moves the Fermi level also moves all the peaks together, which isn't counted. A charged defect's own potential is counted, with no screening by free carriers or by a nearby defect of the other sign. The initial-state part is from the Kohn–Sham core level in the ground state, and the screening part is the rest, which is negative where the electrons screen the hole better than at the reference. The final state is the one that an SCF with a closed shell reached, and there are no satellites, widths or intensities. Few atoms lie beside a dilute defect, so a shift doesn't show that its peak could be seen. A small v is a vacancy.", "lab_check": "This method missed its lab check, whose mark was a mean miss of 25%. On 36 shifts of a host's atom with one or two known bonds changed, r²SCAN's mean miss was 0.63 eV, or 56% of the measured shifts' mean size (59% in HSE06 and 52% in PBEsol). Of the 34 that were measured at 0.3 eV or more, it gave 33 the right sign and 1 almost no shift, but it gave the smaller shift of Si–H in silicon the wrong sign. All are lines of O, C, Si, Ge or As, so no metal's line was checked, and none was measured at a lone defect in a bulk crystal. They are of the same bond at a surface, at an interface or in a film, where its strain, screening and charge differ. Our shift was too large in 13 of the 14 where our defect was charged (mostly O–H), and too small in 15 of the 22 where it was neutral. On 6 shifts between two forms of a guest, mostly in heavily doped or implanted samples, r²SCAN's mean miss was 2.55 eV (89%), with every sign right. Most of that miss is from two shifts in SiO₂ between forms of opposite charge, which it made about 2.5 times too large.", "known_error": "In our tests in r²SCAN, a cell about twice as large moved 35 shifts at 16 charged defects by a mean 0.02 eV (1.5% of their mean size) and at most 0.08, and 12 shifts at 6 neutral ones by a mean 0.04 eV (6%) and at most 0.15, at a deep defect in silicon. A cutoff of 600 eV with harder PAW files for the light elements moved 20 shifts by a mean 0.01 eV (0.7%). Like atoms' core levels in the perfect cells differ by up to 0.04 eV, and mostly by under 0.01, so a shift of under 0.1 eV means little. Searching 61 defects again, with three times the random moves, found a lower state at 7 of their 183 stable charges (4%).", "notes": ["La's own line isn't given, as charge that falls into its 4f shell splits that line.", "In our tests on a few gas molecules, the frozen core of this PAW file for Al put two Al 2p shifts a mean 0.15 eV (12%) off all-electron ΔSCF's in PySCF."], "lines": [{"line": "Al 2p", "atom": "Al1", "which": "the defect's own Al", "neighbours_in_r²SCAN": "5 O at 1.83 to 2.12 Å", "Bader_charge_in_r²SCAN_e": 2.5, "against": "the line of Al_Hf(-1) in the same crystal", "shift_eV": {"r²SCAN": -0.23, "HSE06": -0.22, "PBEsol": -0.2}, "agreement_between_methods": "The three methods agree on the sign. They span 0.03 eV, or 14% of their mean size.", "parts_in_r²SCAN_eV": {"initial_state": -0.27, "screening": 0.04}, "alignment_and_images_included_in_r²SCAN_eV": -0.06, "reference_sites_in_r²SCAN": [{"neighbours": "6 O at 1.89 to 2.12 Å", "Bader_charge_e": 2.52}]}, {"line": "O 1s", "atom": "O4", "which": "the O whose bonds the defect changes most, or one of several such, which is on or near a site of its own, 1.8 Å from the nearest part of the defect", "neighbours_in_r²SCAN": "1 Al at 1.85 Å, 1 Hf at 2.03 Å and 1 La at 2.30 Å", "Bader_charge_in_r²SCAN_e": -1.43, "against": "the line of O on the same kind of site in the perfect crystal", "shift_eV": {"r²SCAN": -0.55, "HSE06": -0.58, "PBEsol": -0.52}, "shift_from_the_mean_line_of_all_its_sites_eV": {"r²SCAN": -0.77, "HSE06": -0.82, "PBEsol": -0.74}, "agreement_between_methods": "The three methods agree on the sign. They span 0.06 eV, or 11% of their mean size.", "parts_in_r²SCAN_eV": {"initial_state": -0.75, "screening": 0.2}, "alignment_and_images_included_in_r²SCAN_eV": -0.29, "reference_sites_in_r²SCAN": [{"share": 0.25, "neighbours": "2 Hf at 2.12 to 2.24 Å and 2 Zr at 2.15 to 2.26 Å", "Bader_charge_e": -1.34, "shift_from_the_mean_eV": 0.21}, {"share": 0.25, "neighbours": "2 Hf at 2.13 to 2.25 Å and 2 Zr at 2.13 to 2.26 Å", "Bader_charge_e": -1.34, "shift_from_the_mean_eV": 0.23}, {"share": 0.25, "neighbours": "2 Hf at 2.04 to 2.13 Å and 1 Zr at 2.17 Å", "Bader_charge_e": -1.32, "shift_from_the_mean_eV": -0.22}, {"is_this_atom's": true, "share": 0.25, "neighbours": "2 Zr at 2.04 to 2.16 Å and 1 Hf at 2.13 Å", "Bader_charge_e": -1.32, "shift_from_the_mean_eV": -0.22}]}, {"line": "O 1s", "atom": "O15", "which": "of the O at and around the defect, the one with the largest initial-state shift, which is on or near a site of its own, 2.9 Å from the nearest part of the defect", "neighbours_in_r²SCAN": "2 Hf at 2.02 to 2.18 Å and 1 Zr at 2.05 Å", "Bader_charge_in_r²SCAN_e": -1.29, "against": "the line of O on the same kind of site in the perfect crystal", "shift_eV": {"r²SCAN": -1.06, "HSE06": -1.12, "PBEsol": -1.02}, "shift_from_the_mean_line_of_all_its_sites_eV": {"r²SCAN": -0.85, "HSE06": -0.89, "PBEsol": -0.8}, "agreement_between_methods": "The three methods agree on the sign. They span 0.10 eV, or 9% of their mean size.", "parts_in_r²SCAN_eV": {"initial_state": -1.06, "screening": 0.0}, "alignment_and_images_included_in_r²SCAN_eV": -0.27, "reference_sites_in_r²SCAN": [{"is_this_atom's": true, "share": 0.25, "neighbours": "2 Hf at 2.12 to 2.24 Å and 2 Zr at 2.15 to 2.26 Å", "Bader_charge_e": -1.34, "shift_from_the_mean_eV": 0.21}, {"share": 0.25, "neighbours": "2 Hf at 2.13 to 2.25 Å and 2 Zr at 2.13 to 2.26 Å", "Bader_charge_e": -1.34, "shift_from_the_mean_eV": 0.23}, {"share": 0.25, "neighbours": "2 Hf at 2.04 to 2.13 Å and 1 Zr at 2.17 Å", "Bader_charge_e": -1.32, "shift_from_the_mean_eV": -0.22}, {"share": 0.25, "neighbours": "2 Zr at 2.04 to 2.16 Å and 1 Hf at 2.13 Å", "Bader_charge_e": -1.32, "shift_from_the_mean_eV": -0.22}]}], "structure_in_r²SCAN": {"shape": "One Al lies 0.39 Å from a 7-fold site of Zr, with 5 O at 1.83 to 2.12 Å. One La lies on a 7-fold site of Zr, with 8 O at 2.30 to 2.94 Å. Those two atoms are 3.39 Å apart.", "largest_force_eV_per_Å": 0.03, "triplet_above_the_closed_shell_at_this_structure_and_k_point_eV": 4.53, "nearest_and_most_shifted_atoms": {"columns": "atom, x, y and z (Å from the defect's middle), Bader charge (e), and initial-state shift (eV; Al 2p, Hf 4f and O 1s) from its own site in the perfect crystal, or for one of the defect's own atoms from its reference", "rows": ["Al1 1.240 1.143 0.149 +2.50 -0.27", "La2 -1.240 -1.143 -0.149 +2.14 –", "O3 0.629 0.259 1.635 -1.45 -0.15", "O4 -0.234 0.782 -0.906 -1.43 -0.75", "O5 2.090 -0.264 -0.764 -1.44 -0.45", "O6 2.569 2.207 1.002 -1.45 -0.31", "O7 0.069 2.673 1.046 -1.40 -0.40", "O8 0.117 -2.436 1.212 -1.33 -0.46", "O9 -3.290 -0.269 -0.937 -1.31 -0.47", "O10 -2.010 -0.248 1.927 -1.31 -0.50", "O11 0.330 -2.420 -1.491 -1.33 -0.35", "O12 -2.519 -2.773 -1.492 -1.35 -0.58", "O13 -2.672 -2.704 1.190 -1.33 -0.49", "O14 2.891 2.466 -1.549 -1.31 -0.59", "O15 0.001 3.127 -1.630 -1.29 -1.06", "O16 3.331 -0.359 1.724 -1.32 -0.19", "Hf17 1.596 3.725 -2.717 +2.64 -0.52"]}, "references": {"Al_Hf(-1)": "One Al lies on a 7-fold site of Hf, with 6 O at 1.89 to 2.12 Å."}, "primitive_cell_Å": ["0.0000 5.0511 0.0000", "-0.0077 0.0000 5.0781", "5.2654 0.0000 -0.0080"], "supercell_matrix": [[-2, 1, -1], [1, -2, -1], [-1, -2, 1]], "nearest_image_Å": 12.5}, "run_times": ["r²SCAN relaxation in VASP, with core levels and a triplet's single point, 2 runs (144 atoms): 996 to 1,105 s each on 16 vCPUs (AMD EPYC).", "r²SCAN relaxation of the perfect cell in VASP, with core levels (144 atoms): 748 s on 16 vCPUs (AMD EPYC).", "r²SCAN single point in VASP, and its Bader charges in critic2, 3 runs (144 atoms): 243 to 281 s each on 16 vCPUs (AMD EPYC, Intel Xeon).", "r²SCAN single points without a core hole and with each, in VASP, from a semilocal warm-up, 3 runs (144 atoms): 366 to 1,071 s each on 16 vCPUs (AMD EPYC).", "HSE06 single point without a core hole, in VASP, from a semilocal warm-up, 3 runs (144 atoms): 1,276 to 2,288 s each on 16 vCPUs (AMD EPYC).", "HSE06 single point with a core hole, in VASP, from a semilocal warm-up, 8 runs (144 atoms): 953 to 1,709 s each on 16 vCPUs (AMD EPYC, Intel Xeon).", "PBEsol single points without a core hole and with each, in VASP, from a semilocal warm-up, 3 runs (144 atoms): 247 to 792 s each on 16 vCPUs (AMD EPYC).", "PBEsol single point without a core hole, in VASP, from a semilocal warm-up (144 atoms): 122 s on 16 vCPUs (AMD EPYC)."]}